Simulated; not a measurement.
{"formula": "C15H14BrCuN3O2", "space_group": "P-1", "property": "relaxed structure and formation energy", "method": {"name": "r²SCAN+rVV10", "program": "dft", "known_error": "On molecular and organic crystals with hydrogen in our tests, none with a Hubbard U, it put 14 formation energies 0.1 eV per atom below their measured enthalpies, and made volumes 5% too small, on average. Its competing phases and elements may have used any of our builds. Put on one zero, their energies agreed within 0.13 meV per atom in nine of ten, but about one magnetic run in fifty ended in another state."}, "notes": ["The hull is built from a list of measured and predicted phases of these elements, in the same method. Most of those were relaxed by a learned potential and then loosely by DFT, which in a few left the potential's cell as it was.", "In our tests the cohesive energies of 22 transition metals missed by 0.4 eV per atom on average, and a compound carries its elements' errors in proportion.", "The formation energy leaves out zero-point energy, which matters with so much hydrogen, and in our tests those of compounds rich in N–H bonds lay 0.06 to 0.19 eV per atom below their measured enthalpies.", "The cohesive energy is relative to free atoms, and not to free molecules.", "An organic compound can lie far above the hull and still keep, since its bonds change only over high barriers.", "The groups are judged by their atoms' distances, and leave out bonds to metals.", "A label such as N1 counts that element's sites, in the structure's order.", "The formation energy is relative to N₂ molecules, H₂ molecules, fcc Cu, graphite, O₂ molecules and solid Br₂.", "Our list of phases has no other structure of this formula, so none was compared.", "r²SCAN binds monovalent Cu in oxides too weakly against divalent Cu and the metal, by about 0.1 eV for each Cu atom in our test against measurement. So it makes Cu₂O unstable against CuO and Cu, though the real one is stable. r²SCAN binds monovalent Cu in halides too weakly against divalent Cu and the metal, by 0.3 to 0.5 eV for each Cu atom in our tests against measurement. So it makes the real CuCl, CuBr and CuI unstable, and halides with less Cu too stable.", "Without a U, the gap in r²SCAN+rVV10 of a compound with moments on an open d shell can be several times too narrow.", "r²SCAN+rVV10 can choose the wrong magnetic order, or give one to a crystal that really has none."], "caution": "Some of these results are doubtful; see the notes after them.", "values": {"formation_energy_eV_per_atom": -0.156, "energy_above_hull_meV_per_atom": 206, "cohesive_energy_eV_per_atom": 4.99, "band_gap_eV": 1.48, "gap_is_direct": true, "least_direct_gap_eV": 1.48, "density_g_per_cm3": 1.8, "volume_Å3_per_atom": 10.53, "magnetic_order": "ferromagnetic", "kind_of_order_is_decided_in_this_method": false, "net_moment_μB_per_formula_unit": 1.0, "covalent_groups_of_non_metals_per_formula_unit": {"C15H14N3O2": 1}, "dimensions_of_bonding": 0, "is_polar": false, "nearest_neighbours_Å": {"N–H": 1.03, "H–C": 1.08, "C–O": 1.25, "N–C": 1.31, "C–C": 1.38, "N–Cu": 1.91, "Cu–Br": 2.4}, "neighbours": {"N1 and N2": "2 C at 1.31 to 1.43 Å (120 to 122° apart) and 1 Cu at 1.91 to 2.00 Å", "N3": "1 H at 1.03 Å and 2 C at 1.32 and 1.47 Å (C–N–C 122°)", "H1, H2, H3, H4, H5, H6, H8, H9, H10, H11, H12, H13 and H14": "1 C at 1.08 to 1.10 Å", "H7": "1 N at 1.03 Å, facing 1 O at 1.81 Å (N–H···O 153°)", "Cu": "2 N at 1.91 and 2.00 Å, 1 O at 2.04 Å and 2 Br at 2.40 and 2.74 Å [distorted CuN₂OBr₂ square pyramid]", "C1, C4, C6, C8, C9, C11, C14 and C15": "1 H at 1.08 to 1.09 Å and 2 C at 1.38 to 1.40 Å (C–C–C 119 to 120°)", "C2 and C13": "2 H at 1.09 to 1.10 Å (106 to 109° apart), 1 N at 1.43 to 1.47 Å and 1 C at 1.50 to 1.51 Å (N–C–C 108 to 112°)", "C3": "1 N at 1.35 Å and 2 C at 1.39 and 1.50 Å", "C5 and C10": "1 O at 1.25 to 1.26 Å, 1 N at 1.31 to 1.32 Å (O–C–N 124 to 128°) and 1 C at 1.52 Å", "C7": "1 H at 1.08 Å, 1 N at 1.34 Å and 1 C at 1.38 Å (N–C–C 122°)", "C12": "3 C (1 at 1.39, 1 at 1.40 and 1 at 1.51 Å)", "O1": "1 C at 1.25 Å", "O2": "1 C at 1.26 Å and 1 Cu at 2.04 Å (C–O–Cu 110°)", "Br": "2 Cu at 2.40 and 2.74 Å (85° apart)"}, "shortest_distances_of_other_pairs_Å": {"Cu–C": 2.74, "Cu–Cu": 3.5}, "lowest_mixture_of_other_formulas": [{"formula": "C", "share_of_atoms": 0.417}, {"formula": "NH3·H2O", "space_group": "Pbca", "share_of_atoms": 0.389, "formation_energy_eV_per_atom": -0.675}, {"formula": "NH4Br", "space_group": "P-43m", "share_of_atoms": 0.167, "formation_energy_eV_per_atom": -0.6, "structure_is_from": "the Materials Project"}, {"formula": "Cu", "share_of_atoms": 0.028}], "energy_above_that_mixture_meV_per_atom": 206}, "structure": {"cell": {"a": 7.952, "b": 9.471, "c": 10.101, "alpha": 92.07, "beta": 90.9, "gamma": 94.28}, "sites": [["N", "2i", 0.128, 0.3953, 0.3139], ["N", "2i", 0.1707, 0.3891, 0.5647], ["N", "2i", 0.2721, 0.5805, 0.0375], ["H", "2i", 0.0213, 0.187, 0.3297], ["H", "2i", 0.0782, 0.851, 0.1965], ["H", "2i", 0.1218, 0.6823, 0.6478], ["H", "2i", 0.1504, 0.8617, 0.4378], ["H", "2i", 0.1552, 0.3219, 0.8881], ["H", "2i", 0.1436, 0.1185, 0.0105], ["H", "2i", 0.1629, 0.566, 0.9816], ["H", "2i", 0.2028, 0.8875, 0.9035], ["H", "2i", 0.282, 0.1952, 0.2259], ["H", "2i", 0.3144, 0.4708, 0.7245], ["H", "2i", 0.3955, 0.6923, 0.8908], ["H", "2i", 0.4701, 0.039, 0.3367], ["H", "2i", 0.4741, 0.1922, 0.7685], ["H", "2i", 0.4768, 0.3413, 0.97], ["Cu", "2i", 0.3001, 0.491, 0.4242], ["C", "2i", 0.0077, 0.7835, 0.2637], ["C", "2i", 0.0095, 0.2946, 0.3714], ["C", "2i", 0.0442, 0.2975, 0.518], ["C", "2i", 0.0477, 0.7904, 0.3978], ["C", "2i", 0.1218, 0.4236, 0.1877], ["C", "2i", 0.1233, 0.3117, 0.7834], ["C", "2i", 0.2098, 0.396, 0.6944], ["C", "2i", 0.2286, 0.0508, 0.058], ["C", "2i", 0.2616, 0.9213, -0.0018], ["C", "2i", 0.2679, 0.5304, 0.1577], ["C", "2i", 0.3041, 0.0933, 0.1797], ["C", "2i", 0.3693, 0.8334, 0.0602], ["C", "2i", 0.3998, 0.6903, -0.0012], ["C", "2i", 0.4111, 0.0057, 0.2421], ["C", "2i", 0.4435, 0.8764, 0.1826], ["O", "2i", 0.0201, 0.3725, 0.1005], ["O", "2i", 0.378, 0.5639, 0.2462], ["Br", "2i", 0.4421, 0.6841, 0.5524]], "relaxed_in": "r²SCAN+rVV10", "before_relaxation": {"source": "a measured one from the Crystallography Open Database", "space_group": "P-1", "cell": {"a": 8.099, "b": 9.658, "c": 10.145, "alpha": 93.17, "beta": 90.75, "gamma": 94.72}, "sites": [["N", "2i", 0.1319, 0.3932, 0.313], ["N", "2i", 0.174, 0.3829, 0.5612], ["N", "2i", 0.2668, 0.5805, 0.0442], ["H", "2i", 0.0198, 0.1999, 0.3274], ["H", "2i", 0.067, 0.8424, 0.2132], ["H", "2i", 0.1026, 0.679, 0.6472], ["H", "2i", 0.1383, 0.8485, 0.4361], ["H", "2i", 0.1531, 0.3099, 0.8687], ["H", "2i", 0.1604, 0.1005, 0.0165], ["H", "2i", 0.1887, 0.5488, 0.9865], ["H", "2i", 0.2141, 0.885, 0.9181], ["H", "2i", 0.2901, 0.1794, 0.2146], ["H", "2i", 0.3024, 0.4487, 0.7235], ["H", "2i", 0.3915, 0.6906, 0.907], ["H", "2i", 0.4593, 0.0386, 0.3238], ["H", "2i", 0.4935, 0.18, 0.7709], ["H", "2i", 0.4959, 0.3365, 0.9677], ["Cu", "2i", 0.3011, 0.4866, 0.4237], ["C", "2i", 0.0057, 0.7841, 0.2708], ["C", "2i", 0.011, 0.2942, 0.3689], ["C", "2i", 0.0465, 0.2949, 0.5147], ["C", "2i", 0.0468, 0.7887, 0.4021], ["C", "2i", 0.121, 0.4241, 0.1887], ["C", "2i", 0.1239, 0.3047, 0.7775], ["C", "2i", 0.212, 0.3871, 0.6904], ["C", "2i", 0.2331, 0.044, 0.059], ["C", "2i", 0.2634, 0.9152, 0.0014], ["C", "2i", 0.2652, 0.5297, 0.1613], ["C", "2i", 0.3081, 0.0898, 0.177], ["C", "2i", 0.3644, 0.8306, 0.0643], ["C", "2i", 0.3931, 0.6882, 0.0044], ["C", "2i", 0.4089, 0.0072, 0.2412], ["C", "2i", 0.4368, 0.8775, 0.1847], ["O", "2i", 0.0191, 0.3783, 0.1021], ["O", "2i", 0.3744, 0.5618, 0.2495], ["Br", "2i", 0.4378, 0.6762, 0.5581]]}}, "measured": ["Measured at 120 K: a = 8.099 Å, b = 9.658 Å, c = 10.145 Å, α = 93.17°, β = 90.75° and γ = 94.72° (Dalton transactions, 2014; COD 7031489). The relaxed volume is 4.0% smaller. In the measured cell, the relaxed fractional coordinates put every atom but H within 0.11 Å of its measured place, and every H within 0.29 Å. A measured place of H is often rough, above all where it was found with X-rays, which hardly see H and put it too near the atom that it is bonded to."], "notes_on_the_results": {"notes": ["DFT reaches this structure both by itself and after a learned potential has taken the relaxation's first steps. No distortion of lower symmetry was looked for, except any that an order of spins or orbitals brings, so the crystal may be unstable against one.", "The lowest orders that were compared lie within 1 meV per magnetic atom of each other, so in this method the crystal would order only below about 10 K, if at all, unless other pairs of spins couple more strongly.", "Through its 2 N, 1 O and 2 Br, Cu shares an edge with 1 Cu. That count leaves out C.", "The strongest bonds, judged by their lengths, form separate Cu₂C₃₀O₄N₆H₂₈Br₂ groups, and the shortest contact between those is H–O at 1.81 Å. Between atoms other than H it is N–O at 2.76 Å.", "The magnetic order is undecided, since the lowest states are too close to rank with confidence.", "The band gap is direct, at the zone-boundary point k = (0.5, 0, −0.5). Both edges of the gap belong to the minority spin. Here k is in the reciprocal axes of the conventional cell."]}, "run_times": {"relaxation_and_ground_state": ["The learned potential PET-MAD, first guess at the structure, which DFT may not use (72 atoms): 36 s on 4 vCPUs (Intel Xeon).", "r²SCAN+rVV10 single point, 25 runs: from 6 s (72 atoms, 12 k-points, light settings) to 52 s (144 atoms, 8 k-points, spin-polarised, light settings) on 16 vCPUs, summing to 8.1 min.", "r²SCAN+rVV10 relaxation, 6 runs (spin-polarised): from 35 s (72 atoms, 8 k-points, 10 steps) to 3.5 min (72 atoms, 64 k-points, 2 steps) on 16 vCPUs, summing to 11 min.", "r²SCAN+rVV10 single point with band energies, 2 runs (72 atoms, 64 k-points, spin-polarised): 76 s (bands at 82 k-points) and 3.4 min (bands at 60 k-points) on 16 vCPUs.", "Together these used 6.4 vCPU-hours."]}}